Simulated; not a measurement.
{"material": "amorphous Ge₂₈S₇₂", "family": "selector and phase-change alloys", "design": {"base": "S", "second": "Ge", "second_percent": 28, "third": null, "third_percent": 0, "fourth": null, "fourth_percent": 0}, "nominal_atomic_percent": {"Ge": 28.0, "S": 72.0}, "method": "One cell of this glass, which learned potentials quenched from the melt and DFT then relaxed. One cell's values scatter about the glass's. The melts were cooled under a load, which was chosen to bring six trial glasses near their measured densities. So fast a quench leaves more disorder than a real glass has, and the composition may really crystallise or unmix. VASP then calculated the cells in r²SCAN+rVV10 at one k-point, without spin. A cell counts as relaxed if no force is over 0.15 eV/Å. A learned potential proposes how the ions follow a strain or a field, and directions in which it slides are pinned. That can leave one cell's modulus a fifth too high. The moduli are Voigt's averages, an upper bound. Neighbours are counted within 0.4 Å of the sum of their covalent radii but not across four-membered rings, and their means are over the atoms. The mean bond length averages each kind of bond's median. The formation energy is from the elements' crystals and molecules, whose runs had their own cutoff and k-meshes, with no correction. The electrons' responses are plain r²SCAN's. The spectrum is of independent electrons on a finer mesh, with the empty bands raised by HSE06's shift. Tauc's line is fitted where α is 100,000 to 400,000 per cm. The index is at 1550 nm, from that spectrum alone. The index leaves out the defects' absorption, below the Tauc gap or under 0.25 eV in r²SCAN. A nearly gapless cell's index can be a fifth from the others'.", "check_against_measurements": {"summary": "Against measurements on chalcogenide films and glasses, this method's mean error, and its root-mean-square error in a change, were: density 3% low and 4% (32 cases, and 1 with no value); Young's modulus 14% low and 20% (32 cases); index 7% high and 11% (18 cases); dielectric constant κ 4% high and 24% (8 cases, and 2 with no value); Tauc gap 22% low and 29% (27 cases). Over amorphous materials of all sorts, they were 1% high and 2% for 50 bond lengths, and 1% high and 13% for 53 coordination numbers. Between like materials the Tauc gap did no better than predicting no change. There were too few cases to judge dielectric constant κ. No formation energy or thermal conductivity was compared.", "properties": {"density": {"bar": "met", "least_change_taken_as_resolved": "10%"}, "Young's modulus": {"bar": "missed, with an error in a change of 20%, against a bar of 13% and 44% for predicting no change", "least_change_taken_as_resolved": "22%"}, "refractive index": {"bar": "missed, with an error in a change of 11%, against a bar of 3.5% and 22% for predicting no change", "least_change_taken_as_resolved": "13%"}, "mean bond length": {"bar": "missed, with an error in a change of 2.7% among films, against a bar of 2% and 22% for predicting no change", "least_change_taken_as_resolved": "4%"}, "mean coordination number": {"bar": "missed, with an error in a change of 13% (15% among films), against a bar of 10% and 69% for predicting no change", "least_change_taken_as_resolved": "17%"}}, "failed": {"Tauc gap, between like materials": "an error in a change of 29%, against a bar of 9% and 24% for predicting no change"}}, "atoms_in_the_cell": {"Ge": 28, "S": 72}, "density_g_per_cm3": 2.497, "youngs_modulus_gpa": 9.696, "mean_coordination": 2.56, "mean_bond_length_angstrom": 2.213, "formation_energy_ev_per_atom": -0.22, "bulk_modulus_gpa": 7.083, "shear_modulus_gpa": 3.812, "failures": [], "structure_from_the_learned_potential": {"cubic_cell_side_angstrom": 14.3, "positions_angstrom": {"Ge": [[12.855, 13.878, 9.46], [0.587, 12.095, 7.133], [4.765, 3.206, 11.143], [6.767, 4.285, 3.041], [2.587, 13.144, 4.429], [1.099, 14.144, 1.351], [3.725, 9.676, 0.063], [11.09, 13.473, 12.27], [6.943, 2.589, 5.991], [11.29, 9.099, 5.809], [9.658, 0.981, 9.763], [7.131, 3.522, 8.745], [1.95, 3.859, 11.239], [13.362, 3.919, 6.059], [9.359, 8.637, 8.611], [7.753, 2.949, 0.684], [0.763, 5.417, 3.422], [0.036, 0.98, 12.296], [3.998, 12.075, 7.385], [0.104, 8.53, 7.13], [7.952, 7.455, 2.179], [1.06, 8.721, 13.442], [11.194, 6.128, 7.516], [10.439, 9.698, 2.429], [6.028, 10.657, 8.712], [12.69, 11.858, 0.523], [0.87, 5.746, 8.324], [1.238, 2.161, 4.101]], "S": [[7.783, 4.487, 6.837], [3.022, 8.674, 12.435], [5.417, 0.926, 13.65], [3.569, 4.185, 12.746], [5.942, 1.867, 7.859], [9.109, 0.004, 11.697], [0.149, 6.643, 13.337], [1.874, 7.183, 6.936], [13.457, 9.122, 5.227], [9.787, 0.705, 6.512], [14.072, 4.664, 1.527], [0.653, 3.679, 7.647], [5.513, 2.993, 4.348], [14.093, 11.702, 13.075], [4.504, 8.002, 1.492], [13.041, 13.319, 7.313], [13.324, 6.401, 0.737], [10.616, 12.186, 14.015], [9.224, 3.314, 13.352], [9.1, 13.88, 8.114], [7.281, 9.543, 2.655], [5.958, 1.361, 11.698], [5.056, 11.265, 14.26], [6.739, 9.485, 10.479], [2.273, 4.106, 4.343], [9.849, 6.528, 9.221], [13.187, 7.024, 8.463], [10.422, 6.29, 12.738], [0.858, 11.809, 4.946], [10.256, 10.545, 4.523], [8.773, 3.41, 2.619], [10.184, 7.484, 2.413], [7.144, 0.783, 0.416], [5.886, 4.162, 1.008], [13.659, 9.829, 12.397], [2.994, 6.69, 1.538], [7.535, 6.901, 14.285], [6.899, 6.355, 3.818], [5.919, 4.812, 10.087], [2.799, 12.961, 2.217], [4.505, 12.327, 5.216], [1.611, 9.865, 0.941], [1.716, 7.38, 3.086], [8.598, 10.554, 1.448], [2.58, 0.9, 5.297], [8.742, 9.915, 10.339], [11.811, 1.523, 9.519], [4.058, 9.925, 7.995], [0.012, 3.23, 12.086], [3.033, 2.49, 9.879], [0.485, 10.251, 8.446], [10.456, 4.827, 14.094], [1.686, 0.031, 13.5], [7.753, 8.536, 7.081], [7.507, 10.573, 7.044], [1.294, 1.972, 1.909], [12.515, 9.913, 1.63], [0.539, 14.279, 10.374], [13.411, 5.782, 4.883], [8.93, 3.073, 9.954], [11.145, 9.793, 7.911], [13.344, 13.476, 1.925], [9.047, 7.83, 13.353], [13.399, 2.085, 4.841], [8.266, 0.948, 5.192], [10.509, 7.016, 5.622], [1.751, 5.929, 10.326], [11.413, 3.971, 7.172], [12.298, 0.851, 13.144], [5.607, 12.838, 8.732], [11.785, 12.264, 10.532], [2.245, 13.225, 8.057]]}}, "structure_relaxed_by_dft": {"cubic_cell_side_angstrom": 14.24, "positions_angstrom": {"Ge": [[12.778, 13.75, 9.382], [0.591, 12.024, 7.034], [4.722, 3.099, 11.149], [6.714, 4.414, 3.006], [2.614, 13.087, 4.352], [1.155, 14.054, 1.285], [3.72, 9.695, 0.018], [11.031, 13.326, 12.196], [6.894, 2.65, 5.922], [11.251, 9.078, 5.838], [9.582, 0.905, 9.71], [7.082, 3.487, 8.728], [1.916, 3.795, 11.189], [13.31, 3.886, 5.985], [9.336, 8.559, 8.623], [7.821, 2.941, 0.788], [0.766, 5.438, 3.383], [0.031, 0.911, 12.197], [4.004, 12.028, 7.329], [0.123, 8.458, 7.081], [7.778, 7.648, 2.26], [1.059, 8.666, 13.337], [11.164, 6.081, 7.479], [10.36, 9.745, 2.512], [6.023, 10.622, 8.71], [12.648, 11.763, 0.521], [0.877, 5.676, 8.281], [1.256, 2.16, 4.016]], "S": [[7.759, 4.504, 6.848], [3.022, 8.669, 12.321], [5.37, 1.004, 13.777], [3.507, 4.082, 12.74], [5.915, 1.845, 7.777], [9.031, 14.119, 11.622], [0.125, 6.6, 13.215], [1.896, 7.114, 6.905], [13.409, 9.074, 5.192], [9.737, 0.747, 6.452], [13.983, 4.668, 1.503], [0.645, 3.61, 7.592], [5.454, 3.077, 4.292], [14.008, 11.632, 12.984], [4.487, 8.003, 1.432], [12.952, 13.207, 7.223], [13.222, 6.373, 0.668], [10.56, 12.079, 13.97], [9.37, 3.07, 13.428], [9.039, 13.806, 8.006], [7.212, 9.739, 2.855], [5.756, 1.181, 11.754], [5.001, 11.327, 14.144], [6.705, 9.426, 10.478], [2.268, 4.106, 4.314], [9.803, 6.426, 9.191], [13.152, 6.988, 8.447], [10.015, 6.116, 12.585], [0.881, 11.733, 4.85], [10.269, 10.606, 4.609], [8.776, 3.611, 2.706], [10.009, 7.537, 2.59], [7.136, 0.789, 0.514], [5.961, 4.199, 0.922], [13.583, 9.763, 12.3], [2.968, 6.689, 1.457], [7.441, 7.424, 0.026], [6.688, 6.463, 3.83], [5.889, 4.74, 10.128], [2.873, 12.876, 2.142], [4.533, 12.271, 5.163], [1.576, 9.811, 0.904], [1.7, 7.391, 3.031], [8.52, 10.665, 1.581], [2.584, 0.896, 5.239], [8.71, 9.815, 10.378], [11.735, 1.461, 9.474], [4.072, 9.871, 7.938], [14.187, 3.16, 11.965], [3.008, 2.423, 9.828], [0.565, 10.194, 8.369], [10.61, 4.628, 13.896], [1.737, 0.009, 13.369], [7.765, 8.537, 7.043], [7.532, 10.574, 7.061], [1.346, 1.959, 1.822], [12.44, 9.847, 1.671], [0.534, 14.119, 10.29], [13.341, 5.775, 4.852], [8.833, 2.981, 9.989], [11.163, 9.705, 7.967], [13.34, 13.416, 1.889], [9.334, 7.764, 13.57], [13.348, 2.061, 4.738], [8.234, 1.019, 5.122], [10.458, 7.0, 5.6], [1.774, 5.871, 10.278], [11.361, 3.92, 7.113], [12.229, 0.785, 13.048], [5.573, 12.81, 8.726], [11.707, 12.124, 10.44], [2.234, 13.177, 7.97]]}}, "run_times": ["melt and quench on a learned NEP in LAMMPS, and an anneal on PET-MAD-S 1.6, 6 runs (100 atoms): 797 to 855 s each on 4 vCPUs (Intel Xeon).", "r²SCAN+rVV10 relaxation in VASP, 6 runs (100 atoms): 388 to 2,628 s each on 16 vCPUs (AMD EPYC, Intel Xeon).", "r²SCAN response to a field in VASP, 4 runs (100 atoms): 1,295 to 2,359 s each on 16 vCPUs (AMD EPYC, Intel Xeon).", "r²SCAN+rVV10 force constants in VASP, 4 runs (100 atoms): 605 to 999 s each on 16 vCPUs (AMD EPYC, Intel Xeon).", "r²SCAN+rVV10 elastic constants in VASP, 6 runs (100 atoms): 719 to 1,382 s each on 16 vCPUs (AMD EPYC, Intel Xeon).", "HSE06 levels in VASP, 4 runs (100 atoms): 174 to 309 s each on 16 vCPUs (AMD EPYC, Intel Xeon).", "r²SCAN optical spectrum in VASP, 4 runs (100 atoms): 606 to 747 s each on 16 vCPUs (AMD EPYC)."]}